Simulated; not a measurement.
{"formula": "BaSr5Au3", "space_group": "P2/m", "property": "relaxed structure and formation energy", "method": {"name": "r²SCAN", "program": "dft", "known_error": "On alloys and other crystals with few anions or none in our tests, it missed measured formation enthalpies by 0.05 eV per atom and volumes by 1.5% on average. Its competing phases and elements may have used any of our builds. Put on one zero, their energies agreed within 0.13 meV per atom in nine of ten, but about one magnetic run in fifty ended in another state."}, "notes": ["DFT took every step of the relaxation. No distortion of lower symmetry was looked for, except any that an order of spins or orbitals brings, so the crystal may be unstable against one.", "The values with spin–orbit coupling rest on a further run, with no atom moved. All the others leave it out.", "The hull is built from a list of measured and predicted phases of these elements, in the same method. Most of those were relaxed by a learned potential and then loosely by DFT, which in a few left the potential's cell as it was.", "In our tests the cohesive energies of 22 transition metals missed by 0.4 eV per atom on average, and a compound carries its elements' errors in proportion.", "The states at the Fermi level are averaged over about 0.1 eV.", "A label such as Sr1 counts that element's sites, in the structure's order.", "The formation energy is relative to bcc Ba, fcc Sr (ferromagnetic in r²SCAN, unlike the real metal; the moments lower that metal by about 8 meV per Sr atom) and fcc Au."], "caution": "Some of these results are doubtful; see the notes after them.", "values": {"formation_energy_eV_per_atom": -0.583, "energy_above_hull_meV_per_atom": 3, "cohesive_energy_eV_per_atom": 2.95, "band_gap_eV": 0.0, "states_at_fermi_level_per_eV_per_atom": 0.57, "unenhanced_sommerfeld_coefficient_mJ_per_K2_per_mol_of_atoms": 1.35, "density_g_per_cm3": 5.02, "volume_Å3_per_atom": 42.87, "magnetic_order": "none", "formation_energy_with_spin_orbit_eV_per_atom": -0.583, "band_gap_with_spin_orbit_eV": 0.0, "states_at_fermi_level_with_spin_orbit_per_eV_per_atom": 0.59, "dimensions_of_bonding": 3, "is_polar": false, "nearest_neighbours_Å": {"Sr–Au": 3.12, "Ba–Au": 3.25}, "neighbours": {"Ba": "3 Au (2 at 3.25 and 1 at 3.26 Å)", "Sr1, Sr2, Sr3, Sr4 and Sr5": "3 Au at 3.12 to 3.17 Å", "Au1 and Au2": "6 Sr at 3.12 to 3.14 Å [octahedron, angles 85 to 95°]", "Au3": "5 Sr (1 at 3.12 and 4 at 3.14 Å) and 1 Ba at 3.26 Å", "Au4": "4 Sr (2 at 3.12, 1 at 3.16 and 1 at 3.17 Å) and 2 Ba at 3.25 Å"}, "lowest_mixture_of_other_formulas": [{"formula": "Sr2Au", "space_group": "Pbca", "share_of_atoms": 0.667, "formation_energy_eV_per_atom": -0.59, "structure_is_by_analogy": true}, {"formula": "Sr3Au2", "space_group": "R-3", "share_of_atoms": 0.185, "formation_energy_eV_per_atom": -0.693, "structure_is_from": "the Materials Project"}, {"formula": "Ba3Au", "space_group": "P6_322", "share_of_atoms": 0.148, "formation_energy_eV_per_atom": -0.436, "structure_is_from": "our own calculations"}], "energy_above_that_mixture_meV_per_atom": 3}, "structure": {"cell": {"a": 7.34, "b": 4.611, "c": 22.801, "beta": 90.77}, "sites": [["Ba", "2m", 0.2692, 0, 0.2255], ["Sr", "2m", 0.2603, 0, 0.8919], ["Sr", "2m", 0.2807, 0, 0.5603], ["Sr", "2n", 0.2157, 0.5, 0.3968], ["Sr", "2n", 0.2343, 0.5, 0.7232], ["Sr", "2n", 0.2374, 0.5, 0.0551], ["Au", "1a", 0, 0, 0], ["Au", "1h", 0.5, 0.5, 0.5], ["Au", "2m", 0.0082, 0, 0.664], ["Au", "2n", 0.4878, 0.5, 0.8366]], "relaxed_in": "r²SCAN", "before_relaxation": {"source": "a calculated one from the Alexandria database", "space_group": "P2/m", "cell": {"a": 7.513, "b": 4.654, "c": 22.481, "beta": 91.03}, "sites": [["Ba", "2m", 0.2968, 0, 0.236], ["Sr", "2m", 0.2706, 0, 0.8955], ["Sr", "2m", 0.3277, 0, 0.5735], ["Sr", "2n", 0.1716, 0.5, 0.4115], ["Sr", "2n", 0.203, 0.5, 0.7315], ["Sr", "2n", 0.2242, 0.5, 0.0607], ["Au", "1a", 0, 0, 0], ["Au", "1h", 0.5, 0.5, 0.5], ["Au", "2m", 0.0107, 0, 0.6618], ["Au", "2n", 0.4853, 0.5, 0.8363]]}}, "notes_on_the_results": {"notes": ["The crystal's relaxation moved far from the starting structure.", "No lower state came from starting with parallel spins."]}, "run_times": {"relaxation_and_ground_state": ["The learned potential PET-MAD, first guess at the structure, which DFT may not use (18 atoms): 11 s on 4 vCPUs (AMD EPYC).", "r²SCAN single point, 2 runs (18 atoms, 15 k-points, spin-polarised): 73 to 92 s each on 4 vCPUs (AMD EPYC).", "r²SCAN single point, 6 runs (18 atoms, 48 k-points, light settings): from 10 s to 31 s (spin-polarised) on 16 vCPUs (AMD EPYC), summing to 2.0 min.", "r²SCAN relaxation, 5 runs (18 atoms): from 20 s (18 k-points, 7 steps) to 58 s (48 k-points, 8 steps) on 16 vCPUs (AMD EPYC), summing to 3.0 min.", "r²SCAN single point with band energies (18 atoms, 60 k-points, bands at 99 k-points): 32 s on 16 vCPUs (AMD EPYC).", "r²SCAN single point with density of states (18 atoms, 30 k-points, 240-point k-mesh for the density of states): 19 s on 16 vCPUs (AMD EPYC).", "r²SCAN+SOC single point with density of states (18 atoms, 30 k-points, 240-point k-mesh for the density of states): 1.7 min on 16 vCPUs (AMD EPYC).", "Together these used 2.2 vCPU-hours."]}}